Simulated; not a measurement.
{"formula": "BaV(SO4)2", "space_group": "R-3", "property": "lattice thermal conductivity", "of": {"temperature_K": 600}, "method": {"name": "the phonons' Boltzmann equation with three-phonon, four-phonon and isotope scattering but none by spins, and wave-like tunnelling between branches, on forces from r²SCAN+U", "program": "The DFT code, phono3py 4.13 and FourPhonon 1.3, with our own scripts for the force constants", "known_error": "In our test of r²SCAN near 300 K on 7 crystals with such strongly damped phonons, it was typically a factor of 1.4 from the measured value, and mostly too low. None of those was a metal or a magnet, or held hydrogen."}, "notes": ["The crystal is taken as perfectly ordered, and any mixing of its elements on one kind of site, as in a solid solution, would usually lower the conductivity, and greatly if their masses differ widely.", "The conductivity is a mean over directions, for the perfect lattice as it is at 0 K, whether or not that survives to this temperature.", "The force constants were fitted to the forces in 118 randomly displaced supercells, with Born charges found by perturbation theory with PBEsol+U, on the crystal as relaxed in that, with a U of 2.4 eV on V.", "The forces are those of the ferromagnetic state that was calculated, at 0 K. Heat that the spins carry is left out, and so is their scattering of phonons. That scattering would lower the lattice's part, above all where the spins are disordered. In our test at 300 K, MnF₂, MnO and MnTe, and NiO and Fe₂O₃ with a U, came out at 0.7 to 1.4 times their measured conductivities, but Cr₂O₃ at 3.4 times.", "The strongest bonds set the cubic forces' share, which says little of a loosely held atom.", "The carriers' medians are weighted by the heat that each mode carries, and that of the free path needn't be the product of the other two. These medians follow whichever modes still carry the heat, so more scattering can raise them.", "Branches are counted from the lowest at each wavevector.", "The phonons' mesh has 729 wavevectors, and a listed mode's share of the heat is that of all its equivalent wavevectors together. The modes nearest Γ also stand for the longer waves that the mesh misses, so their shares, and those of the lowest frequencies, depend on the mesh. The four-phonon rates are sampled at random, so the lifetime and share of a mode that is scattered mostly that way can be far off.", "Tunnelling between branches is in the conductivity, and is left out of the shares of the heat and of the medians.", "An element's sites are numbered in the order in which the structure lists them.", "The heat capacity and the diffusivity too are the vibrations' alone.", "Wavevectors q are in the reciprocal axes of the conventional cell.", "The remaining notes are on the crystal's structure and ground state.", "In our tests on oxides, the gap in r²SCAN with a U missed measured ones by 0.5 eV on average, and was about as often too wide as too narrow.", "r²SCAN+U can choose the wrong magnetic order, or give one to a crystal that really has none."], "caution": "Some of these results are doubtful; see the notes after them.", "values": {"conductivity_W_per_m_K": 1.6, "conductivity_by_axis_W_per_m_K": {"a": 1.8, "b": 1.8, "c": 1.3}, "isotopically_pure_conductivity_W_per_m_K": 1.6, "conductivity_in_100_nm_grains_W_per_m_K": 1.4, "conductivity_by_axis_within_one_100_nm_grain_W_per_m_K": {"a": 1.6, "b": 1.6, "c": 1.1}, "frequency_below_which_heat_is_carried_in_100_nm_grains_cm-1": {"50%": 58, "90%": 192}, "percent_of_heat_by_the_lowest_three_branches_in_100_nm_grains": 71, "lattice_thermal_diffusivity_mm2_per_s": 0.59, "isochoric_heat_capacity_MJ_per_m3_K": 2.75, "heat_carriers": {"median_free_path_nm": 8.9, "median_speed_km_per_s": 2.7, "median_lifetime_ps": 3.0, "percent_of_heat_capacity_that_carries_half_the_heat": 0.64}, "frequency_below_which_heat_is_carried_cm-1": {"50%": 52, "90%": 169}, "percent_of_heat_by_frequency_cm-1": {"0 to 50": 47, "50 to 100": 31, "100 to 150": 11, "150 to 200": 4, "200 to 250": 3, "250 to 300": 2, "over 300": 3}, "percent_of_heat_by_branch": {"1": 27, "2": 24, "3": 24, "4": 4, "5": 4, "6": 4, "7 to 36": 13}, "modes_that_carry_the_most_heat": [{"branch": 1, "at": "q = (1/9, 0, 0)", "equivalent_wavevectors": 6, "frequency_cm-1": 27, "speed_km_per_s": 3.9, "lifetime_ps": 10, "percent_of_heat": 5.8}, {"branch": 2, "at": "q = (1/9, 0, 0)", "equivalent_wavevectors": 6, "frequency_cm-1": 29, "speed_km_per_s": 4.0, "lifetime_ps": 8.2, "percent_of_heat": 5.0}, {"branch": 3, "at": "q = (1/9, 0, 0)", "equivalent_wavevectors": 6, "frequency_cm-1": 48, "speed_km_per_s": 5.4, "lifetime_ps": 4.3, "percent_of_heat": 4.7}, {"branch": 2, "at": "q = (1/9, 0, 1/3)", "equivalent_wavevectors": 6, "frequency_cm-1": 27, "speed_km_per_s": 2.7, "lifetime_ps": 17, "percent_of_heat": 3.6}, {"branch": 3, "at": "q = (0, 1/9, 1/3)", "equivalent_wavevectors": 6, "frequency_cm-1": 49, "speed_km_per_s": 4.7, "lifetime_ps": 5.4, "percent_of_heat": 3.5}, {"branch": 1, "at": "q = (1/9, 0, 1/3)", "equivalent_wavevectors": 6, "frequency_cm-1": 23, "speed_km_per_s": 2.4, "lifetime_ps": 19, "percent_of_heat": 3.4}, {"branch": 3, "at": "q = (0, 0, 1/3)", "equivalent_wavevectors": 2, "frequency_cm-1": 22, "speed_km_per_s": 4.3, "lifetime_ps": 26, "percent_of_heat": 3.2}, {"branch": 3, "at": "q = (1/9, 0, 1/3)", "equivalent_wavevectors": 6, "frequency_cm-1": 59, "speed_km_per_s": 5.2, "lifetime_ps": 3.0, "percent_of_heat": 2.4}], "heat_capacity_weighted_anharmonic_linewidth_percent_of_frequency": 5.1, "that_linewidth_without_four_phonon_scattering_percent": 3.0, "cubic_forces_at_classical_thermal_displacements_percent_of_harmonic": 18, "four_phonon_percent_of_heat_carrying_phonons_scattering": 19, "tunnelling_percent_of_conductivity": 24}, "structure": {"cell": {"a": 4.932, "c": 22.141}, "sites": [["Ba", "3a", 0, 0, 0], ["V", "3b", 0, 0, 0.5], ["S", "6c", 0, 0, 0.2449], ["O", "6c", 0, 0, 0.312], ["O", "18f", 0.0133, 0.2922, 0.2246]], "relaxed_in": "r²SCAN+U (U = 1 eV on V)", "starting_structure": "a calculated one from the Alexandria database"}, "ground_state": {"method": "r²SCAN+U", "program": "dft", "energy_above_hull_meV_per_atom": 44, "magnetic_order": "ferromagnetic", "kind_of_order_is_decided_in_this_method": false}, "notes_on_the_results": {"notes": ["The conductivity would be 22% higher without four-phonon scattering, and unchanged in the relaxation-time approximation.", "Our own correction for the longest sound waves, which phono3py's mesh samples poorly, gives 12% of the conductivity.", "The grains' walls are taken to scatter every phonon. The conductivity in grains includes 0.39 W/(m K) of tunnelling, which was calculated again with the walls' scattering added to the modes' widths. The values by axis within one grain include tunnelling.", "Tunnelling isn't calculated again for the mean values without four-phonon scattering and with one isotope of each element, but is held at 0.39 W/(m K).", "By the fitted force constants, the lowest optical mode at Γ is 96 cm⁻¹, moving the atoms mostly perpendicular to c, with 49% of its kinetic energy on Ba, 35% on O (34% on O2) and 10% on V; and the lowest mode of the waves that double the cell, at q = (0, 1/2, 1), is 63 cm⁻¹, moving the atoms mostly along c, with 82% of its kinetic energy on Ba. A mode can be low because its atoms are heavy, so these shares needn't show which atom is held most loosely.", "At 600 K its phonons are strongly damped. Heat then also shifts their frequencies, which is left out, and can change the value by a third or more.", "A separate calculation of its harmonic spectrum, by frozen waves, found no imaginary mode at its own wavevectors.", "The remaining notes are on the crystal's structure and ground state.", "The magnetic order is undecided, since the lowest states are too close to rank with confidence."]}, "run_times": {"this_property": ["Drawing of randomly displaced supercells: 2 s on 4 vCPUs (AMD EPYC).", "r²SCAN+U single point, 108 runs (spin-polarised): from 7 s (60 atoms, 4 k-points) to 42 s (60 atoms, 2×2×2 k-mesh) on 16 vCPUs, summing to 24 min.", "r²SCAN+U single point, 14 runs (36 atoms, spin-polarised): from 18 s (6 k-points) to 36 s (2×2×2 k-mesh) on 4 vCPUs (Intel Xeon), summing to 6.4 min.", "PBEsol+U single point, 2 runs (12 atoms, spin-polarised): 10 s (64 k-points) and 18 s (256 k-points) on 4 vCPUs (Intel Xeon).", "PBEsol+U relaxation (12 atoms, 64 k-points, spin-polarised, 7 steps): 18 s on 4 vCPUs (Intel Xeon).", "PBEsol+U single point with band energies, 2 runs (12 atoms, 256 k-points, spin-polarised): 9 s (bands at 70 k-points) and 34 s (bands at 95 k-points) on 16 vCPUs (AMD EPYC).", "PBEsol+U single point with band energies (12 atoms, 256 k-points, bands at 19 k-points, spin-polarised): 20 s on 4 vCPUs (Intel Xeon).", "PBEsol+U DFPT permittivity and Born charges with their ground state (12 atoms, 64 k-points, further k-points of its own for the field's response, spin-polarised): 21 s on 16 vCPUs (Intel Xeon).", "phono3py and FourPhonon, phonon Boltzmann transport with three-phonon scattering and randomly sampled four-phonon processes, after a fit of force constants to given forces (12 atoms, 729 three-phonon q-points): 3.8 min on 16 vCPUs (Intel Xeon).", "Together these used 8.2 vCPU-hours."]}}